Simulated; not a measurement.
{"formula": "FeGeOTe", "space_group": "Pbcm", "property": "band gap", "method": {"name": "HSE06, without phonons or spin–orbit coupling, but for the values that name the coupling", "program": "dft", "known_error": "In our tests on 44 magnetic insulators of 3d metals, HSE06 missed the measured gap, mostly an edge of absorption, by 0.7 eV on average, and was usually too wide."}, "notes": ["HSE06's band edges were sought on its k-mesh, at points where the ground state's bands lie at or near their edges, and where its own levels pointed to a narrower gap. So a place that symmetry doesn't fix is usually taken from those bands, and is only rough.", "HSE06 can hold up moments and open a false gap in a compound that is really a metal, as many with one d electron or a mixed valence are.", "That is with the moments along c, and is only an estimate, since a magnet's band edges may be other states in the two methods.", "Coordinates of k are in the reciprocal axes of the conventional cell.", "The remaining notes are on the crystal's structure and ground state.", "The crystal's relaxation began in space group Pca2_1 with 16 atoms in the primitive cell, and ended within 0.03 Å of the higher symmetry of space group Pbcm.", "r²SCAN+rVV10 can choose the wrong magnetic order, or give one to a crystal that really has none."], "caution": "The crystal's structure or ground state is in some doubt; see the notes after the results.", "structure": {"cell": {"a": 8.702, "b": 5.865, "c": 5.762}, "sites": [["Fe", "4c", 0.0437, 0.25, 0], ["Ge", "4d", 0.2893, 0.5616, 0.25], ["O", "4d", 0.0604, 0.5595, 0.25], ["Te", "4d", 0.3092, 0.0365, 0.25]], "relaxed_in": "r²SCAN+rVV10", "starting_structure": "a calculated one from the Open Quantum Materials Database"}, "values": {"band_gap_eV": 0.84, "gap_type": "indirect", "valence_top_at": "near k = (0.5, 0.43, 0.43)", "conduction_bottom_at": "near k = (0.44, 0.48, 0.44)", "least_direct_gap_eV": 0.89, "least_direct_gap_at": "near k = (0.5, 0.46, 0.44)", "band_gap_with_spin_orbit_eV": 0.82}, "ground_state": {"method": "r²SCAN+rVV10", "program": "dft", "energy_above_hull_meV_per_atom": 275, "band_gap_eV": 0.23, "band_gap_with_spin_orbit_eV": 0.2, "magnetic_order": "antiferromagnetic"}, "notes_on_the_results": {"notes": ["At their nearest, the two edges' k-points lie 0.07 Å⁻¹ apart.", "The gap with spin–orbit coupling is HSE06's, less the 0.02 eV that the coupling takes from the gap in r²SCAN+rVV10 on this structure.", "The coupling changes the ground state's gap by at most a third, and on average narrows its direct gaps by under a third of the least one, so the bands are taken not to be inverted by it.", "The remaining notes are on the crystal's structure and ground state.", "Started from a learned potential's guess instead, DFT relaxes the crystal into another form, with space group Pca2_1 and 19.49 Å³ per atom, which is 55 meV per atom lower, and which the energy above the hull doesn't count.", "Another structure of this formula, one from OQMD in space group Pnma, lies 41 meV per atom below the crystal."]}, "run_times": {"this_property": ["HSE06 single point with band energies, 6 runs (16 atoms, 24 k-points, spin-polarised): from 1.9 min to 2.8 min (both of those: bands at 10 k-points) on 16 vCPUs (Intel Xeon), summing to 13 min.", "PBEsol+U single point, 2 runs (16 atoms, 8 k-points, spin-polarised): 17 to 23 s each on 4 vCPUs (Intel Xeon).", "PBEsol+U search for the lowest filling of the orbitals (16 atoms, 8 k-points, spin-polarised, light settings): 65 s on 4 vCPUs (Intel Xeon).", "Together these used 3.6 vCPU-hours."]}}